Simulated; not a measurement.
{"formula": "Ag5Au2Zn5", "space_group": "C2/m", "property": "electric field gradients and quadrupole couplings", "method": {"name": "r²SCAN", "program": "dft", "known_error": "These runs use's own PAW data, which differ from the ground state's."}, "notes": ["The gradients are for atoms at rest. Vzz is the tensor's principal value of largest size. A coupling is the size of eQVzz/h, for the isotope's tabulated quadrupole moment Q (Stone, IAEA, INDC(NDS)-0833, 2021). A site's number counts its element's sites in the structure's order.", "Spin–orbit coupling is left out, which can move the gradients at and beside Au. In our tests it moved some heavy elements' by next to nothing, and Bi's in Bi₂Se₃ by over half."], "caution": "Some of these results are doubtful; see the notes after them.", "structure": {"cell": {"a": 13.222, "b": 4.487, "c": 7.691, "beta": 122.97}, "sites": [["Ag", "2a", 0, 0, 0], ["Ag", "4i", 0.0819, 0, 0.4262], ["Ag", "4i", 0.1787, 0, 0.862], ["Au", "4i", 0.3426, 0, 0.7083], ["Zn", "2d", 0, 0.5, 0.5], ["Zn", "4i", 0.2618, 0, 0.2881], ["Zn", "4i", 0.4231, 0, 0.1094]], "relaxed_in": "r²SCAN", "starting_structure": "a calculated one from the Alexandria database"}, "values": {"sites": {"Ag1": {"Vzz_1e21_V_per_m2": -3.03, "asymmetry": 0.78}, "Ag2": {"Vzz_1e21_V_per_m2": null}, "Ag3": {"Vzz_1e21_V_per_m2": null}, "Au": {"Vzz_1e21_V_per_m2": 6.58, "asymmetry": 0.25, "Vzz_axis": "at 64° to its shortest bond (to Zn)", "isotope": "197Au", "quadrupole_coupling_size_MHz": 87.1, "highest_NQR_line_MHz": 44.0}, "Zn1": {"Vzz_1e21_V_per_m2": -1.75, "asymmetry": 0.73, "isotope": "67Zn", "quadrupole_coupling_size_MHz": 5.17, "highest_NQR_line_MHz": 1.43}, "Zn2": {"Vzz_1e21_V_per_m2": -2.29, "asymmetry": 0.74, "isotope": "67Zn", "quadrupole_coupling_size_MHz": 6.76, "highest_NQR_line_MHz": 1.87}, "Zn3": {"Vzz_1e21_V_per_m2": -1.69, "asymmetry": 0.09, "isotope": "67Zn", "quadrupole_coupling_size_MHz": 4.99, "highest_NQR_line_MHz": 1.5}}}, "ground_state": {"method": "r²SCAN", "program": "dft", "energy_above_hull_meV_per_atom": 25, "magnetic_order": "none"}, "notes_on_the_results": {"notes": ["In 10²¹ V/m², Vzz comes out as −1.03 (asymmetry 0.95) at Ag2 and −0.87 (asymmetry 0.64) at Ag3. That isn't given as a value, since it changes much with the k-points.", "At Au, a coarser mesh of k-points changes the gradient by 7%.", "By Löwdin's projections in the DFT code, Au's d orbitals hold 9.79 electrons, and dxy + dx²−y² − (dxz + dyz)/2 − dz² is −0.01, with z along the axis of Vzz. These counts move charge from anions to cations, so they compare only between sites with like neighbours, and to about 0.03 electron. A positive imbalance makes Vzz more positive, but uneven p orbitals, which aren't counted, often outweigh it.", "The gradient at Au is less sure than the known error says. Those of linear gold(I) were 11 to 38% too small, and those of square-planar gold(III) up to 1.9 mm/s off, most of all where the measured one is near zero.", "At Ag1, Zn1, Zn2 and Zn3, a coarser mesh of k-points may change the gradient by up to a quarter, or by 0.04 × 10²¹ V/m² where it is small.", "Where the asymmetry is near 1, Vzz's sign and axis say little."]}, "run_times": {"this_property": ["r²SCAN single point with electric field gradients (12 atoms, 980 k-points): 52 s on 16 vCPUs (Intel Xeon).", "r²SCAN single point with electric field gradients on a coarser k-mesh as a check (12 atoms, 525 k-points): 83 s on 4 vCPUs (Intel Xeon).", "r²SCAN single point (12 atoms, 525 k-points): 30 s on 16 vCPUs (Intel Xeon).", "Together these used 27 vCPU-minutes."]}}